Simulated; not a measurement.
{"formula": "Sr2CoPdAs4", "space_group": "Amm2", "property": "magnetic moments under pressure", "method": {"name": "r²SCAN, from cells of slightly less and more volume with the shape and atoms relaxed, at 0 K", "program": "dft", "known_error": "In our tests of r²SCAN on three strongly magnetic metals, the net moment's fall with pressure was within 12% of the measured one in two of them, but three times too small in YFe₂, and in 29 crystals whose d ln m/d ln V was 1 or more, another meta-GGA found no magnetic order in half, and typically differed by a factor of two in the rest."}, "notes": ["The remaining notes are on the crystal's structure and ground state.", "r²SCAN puts the magnetic metals Cr, Fe and Co too low in energy beside many of their compounds, so one that has been made can seem unstable, most of all where that element is among its competing phases.", "r²SCAN can give a metal moments that are too large, or that the real one lacks, and can choose the wrong order."], "structure": {"cell": {"a": 4.557, "b": 4.447, "c": 16.691}, "sites": [["Sr", "2a", 0, 0, 0], ["Sr", "2b", 0.5, 0, 0.2106], ["Co", "2a", 0, 0, 0.7905], ["Pd", "2b", 0.5, 0, 0.4219], ["As", "2a", 0, 0, 0.3527], ["As", "2a", 0, 0, 0.6502], ["As", "2b", 0.5, 0, 0.5724], ["As", "2b", 0.5, 0, 0.8477]], "relaxed_in": "r²SCAN", "starting_structure": "a calculated one from the Open Quantum Materials Database"}, "values": {"log_moment_slope_with_log_volume": 3.9, "hydrostatic_bulk_modulus_GPa": 68.7}, "ground_state": {"method": "r²SCAN", "program": "dft", "energy_above_hull_meV_per_atom": 58, "magnetic_order": "antiferromagnetic"}, "notes_on_the_results": {"notes": ["With 2% less and more volume (steps of 0.02 in ln V), and the shape and atoms relaxed, in the same magnetic order, the pressure changes by +1.42 and −1.32 GPa, which is a bulk modulus of 68.7 GPa. Each 1% of volume changes a by 0.40%, b by 0.37% and c by 0.23%.", "The integral of the spin density's size, which is 0.22 μB per atom, changes by −8.52% when squeezed and by +7.06% when stretched, so d ln m/d ln V is 3.90."]}, "run_times": {"this_property": ["r²SCAN relaxation in a fixed cell, 9 runs (16 atoms, 288 k-points, spin-polarised): from 2.4 min (2 steps) to 6.0 min (5 steps) on 16 vCPUs, summing to 33 min."]}}